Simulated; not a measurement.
{"formula": "Zr4O5N2", "space_group": "P1", "property": "band gap", "method": {"name": "HSE06, without phonons or spin–orbit coupling, but for the values that name the coupling", "program": "dft", "known_error": "In our tests on 150 semiconductors to which it gave 1 to 4 eV, HSE06 missed the measured gap by 0.3 eV on average, and was up to about 1 eV too narrow in ionic ones."}, "notes": ["Coordinates of k are in the reciprocal axes of the conventional cell."], "values": {"band_gap_eV": 3.4, "gap_type": "indirect", "valence_top_at": "zone-boundary point k = (0.5, −0.5, 0.5)", "conduction_bottom_at": "Γ", "least_direct_gap_eV": 3.61, "least_direct_gap_at": "Γ", "band_gap_with_spin_orbit_eV": 3.4}, "structure": {"cell": {"a": 8.804, "b": 8.804, "c": 8.815, "alpha": 109.39, "beta": 109.39, "gamma": 109.56}, "sites": [["Zr", "1a", 0, 0, 0], ["Zr", "1a", 0.0015, 0.7685, 0.2519], ["Zr", "1a", 0.0281, 0.4878, 0.5382], ["Zr", "1a", 0.0568, 0.2993, 0.833], ["Zr", "1a", 0.2488, 0.252, 0.5391], ["Zr", "1a", 0.273, 0.5584, 0.3076], ["Zr", "1a", 0.288, 0.7914, 0.0393], ["Zr", "1a", 0.2989, 0.0612, 0.8347], ["Zr", "1a", 0.4873, 0.0309, 0.5381], ["Zr", "1a", 0.503, 0.788, 0.7694], ["Zr", "1a", 0.5379, 0.5461, 0.0834], ["Zr", "1a", 0.5554, 0.2745, 0.3045], ["Zr", "1a", 0.7394, 0.7427, 0.5331], ["Zr", "1a", 0.7599, 0.9974, 0.2457], ["Zr", "1a", 0.7865, 0.5085, 0.7643], ["Zr", "1a", 0.7923, 0.2803, 0.0394], ["O", "1a", 0.0018, 0.0041, 0.7553], ["O", "1a", 0.0117, 0.7609, 0.0137], ["O", "1a", 0.0175, 0.5569, 0.3073], ["O", "1a", 0.0358, 0.0388, 0.268], ["O", "1a", 0.0531, 0.5257, 0.801], ["O", "1a", 0.2237, 0.9879, 0.5374], ["O", "1a", 0.2444, 0.7843, 0.7572], ["O", "1a", 0.2617, 0.7941, 0.2789], ["O", "1a", 0.2911, 0.5468, 0.068], ["O", "1a", 0.3023, 0.3037, 0.8093], ["O", "1a", 0.4898, 0.4929, 0.3008], ["O", "1a", 0.5225, 0.0547, 0.8013], ["O", "1a", 0.55, 0.2985, 0.0689], ["O", "1a", 0.5597, 0.0277, 0.3173], ["O", "1a", 0.7324, 0.7338, 0.7791], ["O", "1a", 0.748, 0.5191, 0.0041], ["O", "1a", 0.7624, 0.018, 0.0095], ["O", "1a", 0.7844, 0.2536, 0.7666], ["O", "1a", 0.7914, 0.261, 0.2778], ["O", "1a", 0.9879, 0.2282, 0.5414], ["N", "1a", 0.0494, 0.2828, 0.0686], ["N", "1a", 0.28, 0.4998, 0.5374], ["N", "1a", 0.2821, 0.049, 0.0668], ["N", "1a", 0.4986, 0.2853, 0.5411], ["N", "1a", 0.5146, 0.7539, 0.0061], ["N", "1a", 0.5351, 0.81, 0.5394], ["N", "1a", 0.7858, 0.7855, 0.32], ["N", "1a", 0.8061, 0.535, 0.5391]], "relaxed_in": "r²SCAN", "starting_structure": "a calculated one from the Materials Project"}, "ground_state": {"method": "r²SCAN", "program": "dft", "energy_above_hull_meV_per_atom": 16, "band_gap_eV": 2.55, "magnetic_order": "none"}, "notes_on_the_results": {"notes": ["Spin–orbit coupling doesn't change the gap in r²SCAN on this structure, and so is taken not to change HSE06's.", "The remaining notes are on the crystal's structure and ground state.", "Another structure of this formula, one from the Materials Project in space group I4cm, lies 15 meV per atom below the crystal."]}, "run_times": {"this_property": ["HSE06 single point with band energies (44 atoms, 3×3×3 k-mesh, bands at 7 k-points): 43 s on 32 vCPUs (AMD EPYC).", "r²SCAN+SOC single point with band energies (44 atoms, 3×3×3 k-mesh, with a search for the band edges over many further k-points): 5.0 min on 16 vCPUs (AMD EPYC).", "Together these used 1.7 vCPU-hours.", "Of these, the runs added for a study of the band edges with spin–orbit coupling (methods run: r²SCAN+SOC) used 79 vCPU-minutes.", "A calculation may also rest on runs that weren't added for it."]}}